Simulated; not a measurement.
{"formula": "MnGaGe", "space_group": "I4/mmm", "property": "magnetocrystalline anisotropy and orbital moments", "method": {"name": "r²SCAN with spin–orbit coupling, in the projected form, by second variation, summed by tetrahedra, without the spins' canting", "program": "dft", "known_error": "On 20 ferromagnetic metals in our tests, given their measured structures and orders, it had the measured easy direction for 16 and the anisotropy constant within a factor of two for 10, but another order can reverse its sign. r²SCAN has no unique form for spins that can tilt. On 60 random magnets with small cells, in the DFT code but with smearing, older PAW data and coarser k-meshes, the spin–orbit part in its multicollinear form, which we trust less, differed from the projected form's by a median of 21%, and had the other sign for 6."}, "notes": ["The anisotropy is for 0 K, and includes the dipolar energy. We haven't tested the orbital moments against measurements.", "The remaining notes are on the crystal's structure and ground state.", "r²SCAN can give a metal moments that are too large, or that the real one lacks, and can choose the wrong order.", "r²SCAN's large moments on Mn made several metals' volumes over 5% too large in our tests."], "caution": "The crystal's structure or ground state is in some doubt; see the notes after the results.", "values": {"anisotropy_constant_MJ_per_m3": -0.57, "anisotropy_energy_meV_per_magnetic_atom": -0.17, "easy_plane_at_right_angles_to": "c", "direction_is_clear_of_the_k_point_error": true, "field_that_turns_it_out_of_the_plane_T": 1.9, "spin_magnetisation_T": 0.75, "orbital_moments_μB": {"spins along c": {"Mn": 0.022}, "spins along a": {"Mn": 0.015}}}, "measured": ["Measured on MnGaGe (P4/nmm): saturation magnetisation 0.417 T (293 K)."], "structure": {"cell": {"a": 4.016, "c": 11.774}, "sites": [["Mn", "4c", 0, 0.5, 0], ["Ga", "4e", 0, 0, 0.1464], ["Ge", "4e", 0, 0, 0.3577]], "relaxed_in": "r²SCAN", "starting_structure": "a calculated one from the Alexandria database"}, "ground_state": {"method": "r²SCAN", "program": "dft", "energy_above_hull_meV_per_atom": 51, "magnetic_order": "ferromagnetic", "kind_of_order_is_decided_in_this_method": false}, "notes_on_the_results": {"notes": ["Spin–orbit coupling is added to the collinear state by second variation. In r²SCAN the spin moments within atomic spheres are Mn 3.25, Ga −0.05, Ge −0.09 μB.", "The spins lie in the plane at right angles to c. Along c they cost 0.170 meV per magnetic atom more, so K = −0.57 MJ/m³, to within about 0.02 from the k-points and how they are summed.", "In meV per magnetic atom, the energy along a less that along c is made of −0.073 from spin–orbit coupling in second variation with smearing, −0.004 from removing the smearing and −0.093 from the dipolar fields between the atoms (without a sample's shape). Half the change in each element's spin–orbit energy is Mn −0.012, Ga −0.027, Ge −0.034. That splits what two elements cause together equally between them, and would add up to the first part if second order were exact.", "Orbital moments are means over a site's atoms, projected on orthogonalised (Löwdin) atomic orbitals, in second variation, and positive where parallel to the atom's spin.", "As a magnet it has no easy axis, and so no magnetic hardness.", "The dipolar part is summed over the spin density of the run without spin–orbit coupling. It leaves out each atom's field on itself, taking an atom to be all the points that lie nearest to it. With touching spheres as the atoms, it would be −0.090 meV per magnetic atom, in place of −0.093.", "In its projected form, r²SCAN sees the spin density only along the direction that is being tested, so a tilt of the spins away from that direction has no exchange field. Symmetry lets the spins cant when they lie along some of these directions. The projected form leaves out the energy of that canting, which can exceed the whole anisotropy, and reverse its sign.", "The finest k-mesh has 4,096 points. The directions' energies are summed on it by tetrahedra, which have no smearing but converge more slowly with the k-mesh. The density, the spin and orbital moments and the elements' shares have a Gaussian smearing of 0.1 eV. The PAW data and the cutoff, of 528 eV, are the defaults of the DFT code.", "The remaining notes are on the crystal's structure and ground state.", "Another structure of this formula, one from the Materials Project in space group P4/nmm, lies 10 meV per atom below the crystal.", "The magnetic order is undecided, since the lowest states are too close to rank with confidence."]}, "run_times": {"this_property": ["r²SCAN single point (6 atoms, 512 k-points, spin-polarised): 17 s on 4 vCPUs (Intel Xeon).", "NumPy and SciPy, dipolar sum over the spin density: 3 s on 4 vCPUs (Intel Xeon).", "r²SCAN single point with force-theorem magnetic anisotropy, continued from the converged state, 2 runs (6 atoms, 512 k-points, spin-polarised): 37 s and 2.0 min (4,096-point k-mesh for the non-self-consistent bands) on 4 vCPUs (Intel Xeon).", "Together these used 12 vCPU-minutes."]}}